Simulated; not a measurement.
{"formula": "Na3DyCl6", "space_group": "P2_1/c", "property": "point defect", "of": {"defect": "interstitial Cl"}, "method": {"name": "HSE06 supercell at one k-point, with the atoms held where r²SCAN+rVV10 left them after a search in PBEsol, and corrected for its size", "program": "VASP 6.6.1, with our DFT code for the band gap and the permittivities, and pydefect 0.10.1 for the correction"}, "notes": ["Only its likeliest places were calculated, so a lower one may have been missed. Only the nearest neighbours are listed, so longer bonds may be left out.", "The remaining notes are on the crystal's structure and ground state.", "Dy is calculated as trivalent, with its 4f electrons held in the core, so their moment and levels are left out. Its PAW file is pslibrary's, regenerated with an added f projector that was set by agreement with VASP.", "The gap in r²SCAN+rVV10 is usually too narrow, but the 4f levels that are left out, above all Pr's and Tb's, can really lie inside a wide gap, and make the real one narrower still."], "caution": "Some of these results are doubtful; see the notes after them.", "structure": {"cell": {"a": 6.7, "b": 7.226, "c": 11.932, "beta": 122.89}, "sites": [["Na", "2a", 0, 0, 0], ["Na", "4e", 0.2077, 0.0882, 0.7418], ["Dy", "2d", 0.5, 0, 0.5], ["Cl", "4e", 0.1114, 0.1802, 0.4313], ["Cl", "4e", 0.2518, 0.6917, 0.4205], ["Cl", "4e", 0.4052, 0.0625, 0.2576]], "relaxed_in": "r²SCAN+rVV10", "starting_structure": "a measured one from the Crystallography Open Database"}, "values": {"host_band_gap_eV": 6.77, "stable_charges": [1, -1], "transition_levels": [{"charges": "+1/-1", "above_valence_band_eV": 1.81, "below_conduction_band_eV": 4.95}]}, "ground_state": {"method": "r²SCAN+rVV10", "program": "our DFT code", "energy_above_hull_meV_per_atom": 7, "magnetic_order_without_4f_moments": "none"}, "notes_on_the_results": {"notes": ["Charges from +1 to −1 were calculated, in a supercell of 60 atoms whose images lie 9.9 Å apart. There, at one mean-value k-point, away from Γ, VASP relaxed nine defect structures with PBEsol, and then, with r²SCAN+rVV10, the best at each charge that the defect held. A relaxation stops, often at its first step in the second functional, once it is predicted to gain under 4 meV more in the first or 8 meV in the second, and that gain is counted. One that runs out of steps may have up to 50 meV left. The size correction (after Kumagai and Oba) uses a static permittivity taken as 7 to 40 by axis. In our DFT code's perturbation theory with r²SCAN a polar vibration is too near zero in frequency to fix the permittivity, and that vibration is taken as real and very soft.", "VASP then ran HSE06 on three of the defect's structures and on the perfect cell, with the atoms held. Those are the states that were stable in r²SCAN or might become so, and the hybrid hasn't tested any other charge. The valence-band top is the perfect cell's highest level, moved by r²SCAN's step from its k-point to the true top, and the gap of 6.8 eV is HSE06's by our DFT code. The 4f electrons of Dy are held in the core, so any band edge, level or trapping that they would bring is left out.", "As the Fermi level rises through the gap, the defect's charge goes from +1 to −1. (+1/−1) lies 1.81 eV above the valence-band top and 4.95 eV below the conduction-band bottom. It takes more than one electron at once (negative U), and there the charge 0 lies 0.18 eV higher.", "Counting from the valence-band top, the study from r²SCAN+rVV10's energies, in the same gap, has (+1/−1) at 1.76 eV.", "At a charge of −1, it has 3 Na at 2.67 to 2.90 Å, 1 Dy at 2.69 Å and 3 Cl at 3.05 to 3.13 Å, and 2 Cl atoms have moved 0.9 to 1.0 Å away from it. At a charge of +1, it has 2 Cl at 2.24 to 2.32 Å.", "HSE06 often makes so wide a gap too narrow, by a few tenths of an eV or, in the widest, by over 2 eV, so levels may lie further from one edge or both than is given, and one just inside the true gap may be missed."], "on_the_method": {"known_error": "This sort of defect wasn't checked systematically, but donors' levels deeper than 0.1 eV were 0.3 eV from measured ones on average, and anion vacancies' 0.5 eV."}}, "run_times": {"this_property": ["Our DFT code, r²SCAN single point (20 atoms, 24 k-points): 13 s on 4 vCPUs (Intel Xeon).", "Our DFT code, r²SCAN single point (20 atoms, 90 k-points): 13 s on 16 vCPUs (Intel Xeon).", "Our DFT code, r²SCAN single point with band energies, 2 runs (20 atoms, 24 k-points): 7 s (bands at 51 k-points) and 10 s (bands at 24 k-points) on 16 vCPUs.", "Our DFT code, r²SCAN single point with band energies (20 atoms, 40 k-points, bands at 4 k-points): 23 s on 4 vCPUs (Intel Xeon).", "Our DFT code, HSE06 single point with band energies (20 atoms, 12 k-points, bands at 3 k-points): 85 s on 16 vCPUs (Intel Xeon).", "Our DFT code, r²SCAN DFPT Γ-point phonons, permittivity and Born charges with their ground state (20 atoms, 24 k-points, 96-point k-mesh for the field's response in a reduced basis): 10 min on 16 vCPUs (Intel Xeon).", "pydefect, finite-size charge corrections, 11 runs: 2 to 3 s each on 4 vCPUs (AMD EPYC), summing to 28 s.", "Its runs, timed or not, include those on the perfect crystal, and the semilocal search for the defect's structures."]}}